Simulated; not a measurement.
{"formula": "Ag3SbSe2S2", "space_group": "C2", "property": "point defect", "of": {"defect": "F on Se's site"}, "method": {"name": "HSE06 supercell at one k-point, with the atoms held where r²SCAN+rVV10 left them after a search in PBEsol, and corrected for its size", "program": "VASP 6.6.1, with our DFT code for the band gap and the permittivities, our DFT code for the step to the valence-band top, and pydefect 0.10.1 for the correction", "known_error": "Twenty donors' levels were 0.13 eV from measured ones on average, but the eight deeper than 0.1 eV were 0.3 off and the worst 1.2. Any check of this hybrid's levels against measurement, here or in the notes, used r²SCAN's step from the supercell's highest filled level to the valence-band top. None was repeated with the hybrid's own step, which is used here. That step is calculated in our DFT code, and is taken to be the same in VASP."}, "notes": ["Charges from +1 to −1 were calculated, in a supercell of 48 atoms whose images lie 10.7 Å apart. There, at one mean-value k-point, away from Γ, VASP relaxed eleven defect structures with PBEsol, and then, with r²SCAN+rVV10, the best at each charge that the defect held. A relaxation stops, often at its first step in the second functional, once it is predicted to gain under 4 meV more in the first or 8 meV in the second, and that gain is counted. One that runs out of steps may have up to 50 meV left. The size correction (after Kumagai and Oba) uses a static permittivity of 10.7 to 14.6 by axis.", "Only the nearest neighbours are listed, so longer bonds may be left out.", "The remaining notes are on the crystal's structure and ground state.", "r²SCAN+rVV10 puts Cu's and Ag's filled d levels too high, so such a compound's gap is typically 0.6 to 1.1 eV too narrow, and can close."], "caution": "The crystal's structure or ground state is in some doubt; see the notes after the results.", "structure": {"cell": {"a": 12.639, "b": 5.698, "c": 6.149, "beta": 118.61}, "sites": [["Ag", "2a", 0, 0, 0], ["Ag", "4c", 0.2191, 0.3434, 0.2694], ["Sb", "2b", 0, 0.4438, 0.5], ["Se", "4c", 0.1435, 0.169, 0.8354], ["S", "4c", 0.1099, 0.6717, 0.3511]], "relaxed_in": "r²SCAN+rVV10", "starting_structure": "a calculated one from the Open Quantum Materials Database"}, "values": {"host_band_gap_eV": 1.08, "stable_charges": [1, -1], "transition_levels": [{"charges": "+1/-1", "above_valence_band_eV": 0.89, "below_conduction_band_eV": 0.19}]}, "ground_state": {"method": "r²SCAN+rVV10", "program": "our DFT code", "energy_above_hull_meV_per_atom": 42, "magnetic_order": "none"}, "notes_on_the_results": {"notes": ["VASP then ran HSE06 on three of the defect's structures and on the perfect cell, with the atoms held. Those are the states that were stable in r²SCAN or might become so, and the hybrid hasn't tested any other charge. The valence-band top is the perfect cell's highest level, moved by HSE06's own step from its k-point to the true top, and the gap of 1.1 eV is HSE06's by our DFT code. These values leave out spin–orbit coupling, which hardly changes the ground state's gap. The step from the perfect cell's highest filled level to the valence-band top is 0.35 eV, by two HSE06 runs in our DFT code on r²SCAN+rVV10's structures: the perfect supercell at its one k-point, and the crystal's own cell on a k-mesh. Having only one k-point shifts that level, usually downwards through the exact exchange, and counting the step from it cancels that error.", "As the Fermi level rises through the gap, the defect's charge goes from +1 to −1. (+1/−1) lies 0.89 eV above the valence-band top and 0.19 eV below the conduction-band bottom. It takes more than one electron at once (negative U), and there the charge 0 lies 0.17 eV higher by a hydrogen-like estimate.", "Counting from the valence-band top, the study from r²SCAN+rVV10's energies, in the same gap, has (+1/−1) at 0.74 eV.", "At a charge of +1, it has 1 Sb at 1.93 Å, where Se had 1 Sb at 2.53 Å and 3 Ag at 2.57 to 2.82 Å (of which 3 Ag are now 3.35 to 3.95 Å away), and lies 0.9 Å off the site, and 2 Ag atoms have moved 0.9 Å away from the defect's site. At a charge of −1, it has 2 Ag at 2.29 to 2.36 Å and 1 Sb at 2.41 Å, where Se had 1 Sb at 2.53 Å and 3 Ag at 2.57 to 2.82 Å (of which 1 Ag is now 3.66 Å away), and lies 1.2 Å off the site.", "The remaining notes are on the crystal's structure and ground state.", "The crystal's relaxation moved far from the starting structure."]}, "run_times": {"this_property": ["Our DFT code, r²SCAN single point, 2 runs (8 atoms): 22 s (200 k-points) and 46 s (48 k-points) on 4 vCPUs.", "Our DFT code, r²SCAN single point with band energies (8 atoms, 120 k-points, bands at 172 k-points): 19 s on 16 vCPUs (AMD EPYC).", "Our DFT code, r²SCAN single point with band energies (8 atoms, 120 k-points, bands at 5 k-points): 25 s on 4 vCPUs (AMD EPYC).", "Our DFT code, HSE06 single point with band energies (8 atoms, 75 k-points, bands at 2 k-points): 96 s on 16 vCPUs (AMD EPYC).", "Our DFT code, r²SCAN single point with band energies (8 atoms, 5×5×5 k-mesh, bands at 4 k-points): 16 s on 4 vCPUs (AMD EPYC).", "Our DFT code, r²SCAN DFPT Γ-point phonons, permittivity and Born charges with their ground state (8 atoms, 200 k-points, further k-points of its own for the field's response): 2.3 min on 16 vCPUs (AMD EPYC).", "pydefect, finite-size charge corrections, 12 runs: 2 to 4 s each on 4 vCPUs (AMD EPYC), summing to 30 s.", "Our DFT code, HSE06 single point of the perfect supercell for the step to the valence-band top (48 atoms, 1 k-point): 20 s on 16 vCPUs (Intel Xeon).", "Our DFT code, HSE06 single point with band edges for the step to the valence-band top (8 atoms, 125 k-points): 15 s on 16 vCPUs (Intel Xeon).", "Its runs, timed or not, include those on the perfect crystal, and the semilocal search for the defect's structures."]}}